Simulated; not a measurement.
{"material": "amorphous Hf₀.₇B₀.₃O₁.₅₉N₀.₁₈ on GaN", "family": "amorphous insulators on GaN and silicon carbide", "design": {"channel": "GaN", "host": "Hf", "guest": "B", "share": 0.3, "nitrogen": 0.1}, "what": "one cell of amorphous Hf₀.₇B₀.₃O₁.₅₉N₀.₁₈", "formula": "Hf28B12N8O62", "method": "Quenched from the melt with the learned potential PET-MAD, which also gave the vibrations, and relaxed with its cell in r²SCAN (our DFT code). The gap with vibrations is from one snapshot, so its difference from the gap at rest is noisy. A gap is at Γ. It passes over one filled level for every 20 anions, and up to as many empty ones that are spread over fewer than ten atoms. The optical permittivity is from r²SCAN in VASP.", "check_against_measurements": {"summary": "Barriers for holes were compared with 18 photoemission values from three groups, mostly of simple oxides on GaN. A change of insulator within one group's values was 0.63 eV off, against 1.03 eV for predicting no change, but among the metal oxides alone it was hardly better than predicting no change. Barriers for electrons failed the same check (1.6 eV off, no better than no change), and oxynitrides, the interface's own dipole and the other properties are unchecked.", "properties": {"barrier for holes": {"bar": "missed, with an error in a change of 0.63 eV, where 0.5 was allowed and predicting no change gives 1.03", "least_change_taken_as_resolved": "0.65 eV"}}, "failed": {"barrier for electrons": "an error in a change of 1.63 eV, against a bar of 0.50 and 1.60 for predicting no change"}}, "known_limit": "Against 12 measured cases on GaN and SiC, ten of this method's conduction edges were within about 0.8 eV, as often high as low. MgO's was about 3 eV too low, and that of an oxide of Al and Ti 1.5 eV too high. So a change in the barrier for electrons between insulators was no better than predicting none.", "caveats": ["By our own rule, a cell is partly crystallised if its cations' strongest Bragg peak is over half a perfect crystal's. Glassy ones have 0.15 to 0.4 of it, and some lie between.", "The hybrid's gaps of these glasses can miss those of real films by about 2 eV either way. Silica's is 9.9 eV against a measured 8.9 (Afanas'ev and Stesmans, 2000), and MgO's barriers on GaN are 2.3 eV for holes and 0.1 for electrons, against a measured 1.2 and 2.8 (Supardan and colleagues, 2019)."], "quench_ps": 13.8, "partly_crystallised": false, "density_g_cm3": 6.96, "optical_permittivity_zz": 3.549, "gap_ev": {"r2scan": 3.797, "hse06": 4.768, "dielectric_dependent_pbe0": 5.817, "dielectric_dependent_pbe0_with_vibrations": 5.922}, "cations": {"B": {"anions_around": 2.833, "median_bond_angstrom": 1.383}, "Hf": {"anions_around": 6.214, "median_bond_angstrom": 2.111}}, "largest_force_left_ev_angstrom": 0.036, "structure_from_learned_potential": {"lattice_angstrom": [[11.471, 0.0, 0.0], [0.0, 11.471, 0.0], [0.0, 0.0, 11.471]], "sites_fractional": [["B", 0.4789, 0.0917, 0.002], ["O", 0.5167, 0.1804, 0.4399], ["O", 0.6093, 0.9986, 0.3497], ["Hf", 0.9589, 0.5975, 0.0492], ["O", 0.3976, 0.6442, 0.5847], ["Hf", 0.3463, 0.4984, 0.4844], ["O", 0.3767, 0.1688, 0.2583], ["O", 0.9858, 0.6746, 0.21], ["Hf", 0.4433, 0.9929, 0.746], ["O", 0.1242, 0.2638, 0.2372], ["O", 0.3606, 0.9034, 0.8688], ["O", 0.8966, 0.3761, 0.6489], ["O", 0.3678, 0.1297, 0.0147], ["Hf", 0.2603, 0.2091, 0.1172], ["O", 0.1806, 0.225, 0.6575], ["Hf", 0.0137, 0.5105, 0.5966], ["O", 0.9958, 0.1689, 0.5812], ["Hf", 0.549, 0.1341, 0.2494], ["O", 0.0245, 0.3851, 0.4616], ["O", 0.8597, 0.829, 0.7339], ["Hf", 0.234, 0.7088, 0.6256], ["O", 0.4531, 0.7754, 0.2807], ["O", 0.8219, 0.3711, 0.3466], ["Hf", 0.6907, 0.8383, 0.6727], ["O", 0.2801, 0.3401, 0.4268], ["Hf", 0.5705, 0.3147, 0.6864], ["N", 0.5641, 0.5419, 0.1385], ["B", 0.1155, 0.1741, 0.5735], ["O", 0.8048, 0.3243, 0.143], ["Hf", 0.2272, 0.9542, 0.5268], ["O", 0.1839, 0.8253, 0.2055], ["N", 0.1337, 0.5687, 0.0074], ["Hf", 0.4234, 0.6157, 0.2374], ["Hf", 0.5039, 0.8778, 0.4087], ["Hf", 0.9251, 0.9964, 0.5823], ["O", 0.9368, 0.1335, 0.1003], ["B", 0.7679, 0.31, 0.2575], ["B", 0.1905, 0.9333, 0.1836], ["O", 0.6302, 0.7521, 0.4735], ["O", 0.8878, 0.9504, 0.0114], ["O", 0.0644, 0.5005, 0.7651], ["O", 0.7155, 0.4522, 0.9353], ["B", 0.9861, 0.8891, 0.9798], ["N", 0.1904, 0.7923, 0.468], ["O", 0.6176, 0.6891, 0.6977], ["Hf", 0.7015, 0.2978, 0.9927], ["B", 0.984, 0.7347, 0.5133], ["O", 0.9303, 0.8393, 0.4977], ["O", 0.4839, 0.5527, 0.3907], ["O", 0.7023, 0.2648, 0.5585], ["B", 0.6767, 0.5544, 0.1287], ["B", 0.7098, 0.6852, 0.4104], ["O", 0.2822, 0.0896, 0.7855], ["Hf", 0.8727, 0.5693, 0.314], ["O", 0.1931, 0.0402, 0.1675], ["N", 0.7721, 0.0231, 0.6615], ["Hf", 0.6924, 0.0827, 0.8109], ["O", 0.6673, 0.4672, 0.6831], ["N", 0.2453, 0.5629, 0.3205], ["O", 0.8729, 0.5946, 0.6761], ["O", 0.3754, 0.2716, 0.725], ["Hf", 0.8081, 0.4686, 0.7837], ["Hf", 0.1379, 0.408, 0.3302], ["O", 0.3179, 0.8774, 0.6541], ["O", 0.4997, 0.3775, 0.8425], ["O", 0.7692, 0.7146, 0.3157], ["O", 0.5523, 0.2988, 0.0681], ["O", 0.1951, 0.5392, 0.5725], ["Hf", 0.2007, 0.9274, 0.8173], ["B", 0.2917, 0.1748, 0.6948], ["N", 0.3536, 0.6014, 0.0658], ["O", 0.0934, 0.9683, 0.6527], ["O", 0.8757, 0.6014, 0.8916], ["O", 0.8306, 0.1027, 0.459], ["O", 0.7784, 0.1199, 0.9691], ["Hf", 0.1282, 0.4205, 0.9036], ["O", 0.5453, 0.0576, 0.096], ["B", 0.8713, 0.0679, 0.0296], ["B", 0.3826, 0.3483, 0.8191], ["O", 0.0, 0.4556, 0.2203], ["Hf", 0.8684, 0.2784, 0.5043], ["N", 0.3022, 0.3993, 0.8935], ["Hf", 0.1303, 0.6995, 0.3249], ["O", 0.6087, 0.9193, 0.7987], ["O", 0.4793, 0.4241, 0.5785], ["O", 0.3319, 0.3662, 0.1378], ["O", 0.728, 0.5736, 0.4552], ["Hf", 0.3464, 0.1757, 0.4318], ["O", 0.5559, 0.9366, 0.5762], ["O", 0.5686, 0.1333, 0.6825], ["Hf", 0.4385, 0.4337, 0.0233], ["O", 0.0419, 0.7053, 0.6178], ["O", 0.7102, 0.2638, 0.81], ["O", 0.6853, 0.231, 0.2789], ["N", 0.9884, 0.6326, 0.436], ["Hf", 0.9679, 0.7098, 0.7871], ["O", 0.9591, 0.4146, 0.9862], ["O", 0.1651, 0.1212, 0.4742], ["B", 0.2439, 0.593, 0.0355], ["O", 0.1569, 0.7563, 0.7851], ["O", 0.5256, 0.0959, 0.8911], ["Hf", 0.5807, 0.5803, 0.5717], ["O", 0.0838, 0.9454, 0.943], ["O", 0.3498, 0.1054, 0.6014], ["O", 0.7894, 0.5667, 0.1368], ["Hf", 0.9905, 0.2983, 0.1175], ["O", 0.9787, 0.769, 0.9711], ["O", 0.3605, 0.9829, 0.4108], ["Hf", 0.6578, 0.0938, 0.5212], ["O", 0.1275, 0.2676, 0.0078]]}, "structure_after_r2scan": {"lattice_angstrom": [[11.211, 0.251, -0.137], [0.251, 11.566, 0.141], [-0.137, 0.141, 11.474]], "sites_fractional": [["B", 0.4825, 0.0881, 0.0046], ["O", 0.5225, 0.192, 0.4354], ["O", 0.6163, 0.0128, 0.3353], ["Hf", 0.9537, 0.6072, 0.0628], ["O", 0.3983, 0.6358, 0.5933], ["Hf", 0.3417, 0.4985, 0.4821], ["O", 0.3707, 0.1681, 0.2619], ["O", 0.9832, 0.671, 0.2244], ["Hf", 0.4493, 0.9926, 0.7592], ["O", 0.1042, 0.255, 0.2285], ["O", 0.3671, 0.9071, 0.88], ["O", 0.9006, 0.3887, 0.6308], ["O", 0.3692, 0.1323, 0.0183], ["Hf", 0.2487, 0.1951, 0.1217], ["O", 0.1891, 0.2351, 0.6509], ["Hf", 0.0094, 0.5231, 0.5867], ["O", 0.0009, 0.1861, 0.5717], ["Hf", 0.5502, 0.154, 0.2348], ["O", 0.0153, 0.4252, 0.4256], ["O", 0.8688, 0.8215, 0.7756], ["Hf", 0.2367, 0.7106, 0.6314], ["O", 0.4509, 0.7889, 0.2692], ["O", 0.8182, 0.3796, 0.3274], ["Hf", 0.7223, 0.8373, 0.6724], ["O", 0.2752, 0.3436, 0.4207], ["Hf", 0.5788, 0.3123, 0.6856], ["N", 0.5543, 0.5384, 0.1418], ["B", 0.1223, 0.1837, 0.5686], ["O", 0.7915, 0.3223, 0.1274], ["Hf", 0.2414, 0.9563, 0.5309], ["O", 0.1703, 0.8191, 0.2084], ["N", 0.1178, 0.5554, 0.9918], ["Hf", 0.4199, 0.6303, 0.2391], ["Hf", 0.5228, 0.8866, 0.3923], ["Hf", 0.9357, 0.0107, 0.5739], ["O", 0.9398, 0.1246, 0.1035], ["B", 0.7658, 0.3111, 0.2448], ["B", 0.1861, 0.9238, 0.1839], ["O", 0.6095, 0.7328, 0.4585], ["O", 0.8817, 0.9509, 0.0111], ["O", 0.075, 0.5076, 0.7563], ["O", 0.7103, 0.451, 0.9341], ["B", 0.9828, 0.8877, 0.9815], ["N", 0.1919, 0.8021, 0.4746], ["O", 0.6315, 0.6993, 0.6873], ["Hf", 0.6736, 0.2989, 0.9768], ["B", 0.961, 0.7437, 0.5304], ["O", 0.8869, 0.8424, 0.5311], ["O", 0.4769, 0.5558, 0.3895], ["O", 0.7064, 0.2705, 0.5564], ["B", 0.6688, 0.5526, 0.1292], ["B", 0.6966, 0.6685, 0.4052], ["O", 0.2802, 0.091, 0.7875], ["Hf", 0.8743, 0.5613, 0.3197], ["O", 0.1962, 0.0291, 0.1655], ["N", 0.7985, 0.0285, 0.6694], ["Hf", 0.706, 0.0779, 0.8105], ["O", 0.6661, 0.4652, 0.6952], ["N", 0.2393, 0.569, 0.3193], ["O", 0.874, 0.5984, 0.6876], ["O", 0.384, 0.2658, 0.7378], ["Hf", 0.8216, 0.4631, 0.7965], ["Hf", 0.1483, 0.4088, 0.2945], ["O", 0.3299, 0.8751, 0.6627], ["O", 0.5146, 0.3476, 0.8664], ["O", 0.7523, 0.6977, 0.3084], ["O", 0.5394, 0.2932, 0.0994], ["O", 0.192, 0.5509, 0.5677], ["Hf", 0.2015, 0.928, 0.819], ["B", 0.2987, 0.1763, 0.6983], ["N", 0.3328, 0.5971, 0.0753], ["O", 0.1029, 0.9756, 0.6545], ["O", 0.8801, 0.5938, 0.9037], ["O", 0.837, 0.1097, 0.4524], ["O", 0.7701, 0.1259, 0.9771], ["Hf", 0.1257, 0.4096, 0.8908], ["O", 0.5523, 0.0528, 0.0989], ["B", 0.8663, 0.0674, 0.0342], ["B", 0.3941, 0.3305, 0.8381], ["O", 0.997, 0.4562, 0.1802], ["Hf", 0.8657, 0.2929, 0.4933], ["N", 0.3087, 0.3882, 0.9045], ["Hf", 0.1227, 0.7046, 0.3414], ["O", 0.6231, 0.9214, 0.7892], ["O", 0.4782, 0.4196, 0.5781], ["O", 0.2934, 0.3677, 0.1591], ["O", 0.7304, 0.5628, 0.4606], ["Hf", 0.3513, 0.1793, 0.4347], ["O", 0.6022, 0.9354, 0.5519], ["O", 0.5813, 0.1303, 0.6797], ["Hf", 0.415, 0.4275, 0.0514], ["O", 0.038, 0.7173, 0.627], ["O", 0.7214, 0.2592, 0.8054], ["O", 0.6992, 0.2266, 0.283], ["N", 0.9713, 0.6541, 0.4467], ["Hf", 0.9839, 0.6961, 0.8021], ["O", 0.9453, 0.3679, 0.9258], ["O", 0.1716, 0.1235, 0.4751], ["B", 0.2248, 0.5853, 0.0328], ["O", 0.1694, 0.7561, 0.7931], ["O", 0.5299, 0.0931, 0.894], ["Hf", 0.5811, 0.5824, 0.5799], ["O", 0.0801, 0.9414, 0.941], ["O", 0.3614, 0.1069, 0.6082], ["O", 0.7835, 0.5661, 0.1358], ["Hf", 0.9762, 0.2918, 0.0932], ["O", 0.9836, 0.7682, 0.988], ["O", 0.3739, 0.9865, 0.4186], ["Hf", 0.6655, 0.098, 0.5124], ["O", 0.1286, 0.2603, 0.0013]]}, "run_times": ["r²SCAN and HSE06 on the channel's crystal in our DFT code (4 atoms): 11 s on 16 vCPUs (Intel Xeon).", "melt, quench and vibrations of the glass with PET-MAD, 6 runs (110 atoms): 1,158 to 2,225 s each on 4 vCPUs (AMD EPYC, Intel Xeon).", "r²SCAN relaxation of the glass in our DFT code, 6 runs (110 atoms): 190 to 702 s each on 16 vCPUs (AMD EPYC, Intel Xeon).", "levels of the glass in our DFT code, once with HSE06 and twice with dielectric-dependent PBE0, 6 runs (110 atoms): 440 to 835 s each on 16 vCPUs (AMD EPYC, Intel Xeon).", "melt and quench of the insulator on the channel with PET-MAD, 10 runs (287 atoms): 635 to 1,714 s each on 16 vCPUs (AMD EPYC, Intel Xeon).", "r²SCAN relaxation of the stack in our DFT code, 10 runs (377 atoms): 452 to 825 s each on 16 vCPUs (AMD EPYC, Intel Xeon)."]}